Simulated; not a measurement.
{"formula": "ZrIrGa4", "space_group": "Cmcm", "property": "optical response and colour of a metal", "method": {"name": "r²SCAN", "program": "dft", "known_error": "In our tests on 21 metals, its reflectance near 633 nm missed the measured one by 4 percentage points in the median, but by 19 to 28 in copper, TiN and AuAl₂, and in an earlier test by 38 in VN."}, "notes": ["The spectrum is that of independent particles, without local fields or spin–orbit coupling. The free electrons' damping isn't calculated, but taken as 0.1 eV. The transitions between bands are smeared by 0.1 eV, and their lifetimes, which would smooth peaks and dips, are left out.", "A reflectance is a flat surface's at normal incidence, and the colour is that of its mirror reflection in daylight. They and ε are means over polarisations. The film is free-standing and has that mean ε, and the sunlight is AM1.5G. The sphere is far smaller than the wavelength, and a value for a range is a mean over photon energy.", "The lowest plasmon is taken as the first energy at which ε₁ rises through zero with an ε₂ under 2, or under 5 if that zero is sharp. The strongest peak of energy loss can lie far higher. Over 8 eV ε₁ often grazes zero, so the plasmon can be many eV wide, and another zero could have counted. Its energy hasn't been tested against measurement."], "structure": {"cell": {"a": 4.109, "b": 14.941, "c": 6.601}, "sites": [["Zr", "4c", 0, 0.3735, 0.25], ["Ir", "4c", 0, 0.7195, 0.25], ["Ga", "4a", 0, 0, 0], ["Ga", "4c", 0, 0.5563, 0.25], ["Ga", "8f", 0, 0.1771, 0.0455]], "relaxed_in": "r²SCAN", "starting_structure": "a calculated one from the Alexandria database"}, "values": {"unscreened_plasma_energy_of_free_electrons_eV": 3.88, "least_unscreened_plasma_energy_over_polarisations_eV": 2.86, "polarisation_of_plasmon_and_onset": "along a", "lowest_plasmon_eV": 16.67, "interband_onset_eV": null, "reflectance_percent": {"450 nm": 57, "550 nm": 57, "633 nm": 57, "650 nm": 57}, "permittivity_at_633_nm": {"ε1": 3.8, "ε2": 27}, "interband_ε2": {"0.5 eV": 58, "0.75 eV": 52, "1 eV": 37, "1.25 eV": 31, "1.5 eV": 33, "2 eV": 27, "3 eV": 21, "5 eV": 11}, "colour_CIELAB": {"L*": 80, "a*": 1, "b*": 0, "C*": 1}, "sunlight_absorbed_by_an_opaque_piece_percent": 40, "daylight_through_a_10_nm_film_percent": 17, "width_of_hyperbolic_range_eV": 0.0, "absorption_of_a_small_sphere_in_water_um2_per_um3": {"400 to 700 nm": 11, "700 to 1350 nm": 4.2}, "mean_interband_ε2_from_800_to_2500_nm": 41}, "ground_state": {"method": "r²SCAN", "program": "dft", "energy_above_hull_meV_per_atom": 107, "magnetic_order": "none"}, "notes_on_the_results": {"notes": ["The free electrons' plasma energy is 3.88 eV (4.6 along a, 2.9 along b and 4.0 along c). The plasmon is given for light polarised along a, where the crystal conducts best. That polarisation's ε₁ first rises through zero at 1.07 eV, but with an ε₂ of 37 that is too damped to count as a plasmon. The lowest zero that is sharp, or has little loss, is the plasmon at 16.67 eV.", "For light polarised along a, the ε₂ of the transitions between bands is already over 1 at 0.3 eV, the lowest energy that is looked at, so no onset is given. A clear window, in which it stays under 1 just above the plasmon, is looked for only where the plasmon lies under 5 eV.", "At 633 nm, by axis, ε is −2.7 + 28i along a, 8.5 + 25i along b and 5.5 + 29i along c. Depending on the polarisation, it reflects 61% along a, 53% along b and 57% along c, a contrast of 7 points by the unrounded values.", "The absorption of a small sphere of it in water has no strong, clear peak between 0.5 and 5 eV, but rises to 51 μm² per μm³ by 5 eV. The sphere's plasmon needs ε₁ near −3.5 and a small ε₂.", "From 1.56 eV to 2.78 eV, ε₁ is negative for one polarisation and positive for another, and that is the widest of several such stretches. But to count as hyperbolic it has to be larger in size than ε₂ in both, and no such range is 0.05 eV wide. Within that stretch it comes nearest at 2.12 eV, where ε is −4.3 + 23i along a, 7.3 + 26i along b and 1.6 + 29i along c."]}, "run_times": {"this_property": ["r²SCAN single point with independent-particle optics (12 atoms, 360 k-points, 180-point k-mesh for the optics, 163 bands, k·p interpolation between the k-points): 1.9 min on 4 vCPUs (AMD EPYC)."]}}